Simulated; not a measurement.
{"series": "Si in place of the oxide's cation at the interface, for amorphous Al₂O₃ between electrodes, by the electrode", "what_changes": "the electrode", "about": "These values are gathered from the members' own records, and the series may have further members that aren't given here. A pair of members is compared in the methods that have both. The methods disagree on it if two put it in opposite orders, each by more than any stated margin, and it's otherwise too close to tell if one is within that margin. Signs are counted likewise. A percentage is null where the mean size is within the margin. Agreement between methods doesn't show that they're right.", "quantities": [{"quantity": "the formation energy at the electrode's Fermi level, with atoms from their elements, in eV"}, {"quantity": "the shift of the electron barrier at the nearer interface, scaled in proportion to 10¹⁴ defects per cm², in eV", "methods_and_checks": ["Plane-wave PAW DFT, with waves that fade out about a cutoff of 510 eV and end at 561, a shifted 2×2×1 k-mesh and 0.2 eV of Gaussian smearing, extrapolated to none. The meta-GGA r²SCAN relaxed all the atoms, and so did the screened hybrid HSE06 for a defect that was put over 3.5 Å into the oxide. The other values, with the meta-GGA LAK's and the GGA PBEsol's, are single points on r²SCAN's structures. Each functional's last run had a search for lower electronic states, and a free spin unless a note says otherwise. A hybrid gives the oxide the widest gap of these, and is the least suited to the metal. Against 10 measured barriers for electrons, in stacks with stoichiometric interfaces, HSE06 was 1.34 eV off on average (42% of their size), mostly too low. That failed our check, as it did no better between like cases than predicting no change. Against 8 measured barriers for electrons, in stacks with oxidised interfaces, HSE06 was 0.80 eV off on average (25% of their size), mostly too low. That failed our check, as it did no better between like cases than predicting no change. A defect's shift of the barrier had the measured sign in 9 of 9 cases in HSE06, as a median over sites, though 7 of those medians were under 0.1 eV. No formation energy or size of a shift was checked. The members also differ in their sites' own bonding. Each stack has its own density, of 6 to 11 × 10¹³ defects per cm², and no energy is corrected to a lone defect."], "members": [{"member": "Mo(110) with 6.2 more O per nm², 2.9 Å from the electrode's outer plane at interface 1, where Al113 had five O", "note": "In r²SCAN O251 and O97 have moved in a chain, so in effect one O has left its site, 1.3 Å from the electrode's outer plane at interface 1, for a place 4.1 Å away and 1.5 Å from the electrode's outer plane at interface 1. So the values are of the defect together with that rearrangement. In r²SCAN the bonding also changed over 5 Å from the defect (Mo72–O163), which is particular to this model, and the bands' shifts include that dipole. "}, {"member": "Mo(110), 3.1 Å from the electrode's outer plane at interface 1, in the amorphous Al₂O₃, where Al180 had four O", "HSE06": -0.37, "LAK": -0.36, "r²SCAN": -0.35}, {"member": "Ru(0001), 2.4 Å from the electrode's outer plane at interface 1, where Al153 had three O and two Ru", "note": "With a free spin HSE06 makes a false magnet of this electrode (0.30 μB on its average atom), so its values here have no spin. ", "HSE06": -0.27, "LAK": -0.26, "r²SCAN": -0.26, "PBEsol": -0.24}, {"member": "TaN(001) with 4.8 more O per nm², 2.9 Å from the electrode's outer plane at interface 1, where Al303 had four O", "note": "In r²SCAN this glass's bands lie about 0.4 eV higher in its middle than near its faces, which a charged defect feels, and which the given edges average out. ", "HSE06": -0.43, "LAK": -0.43, "r²SCAN": -0.41, "PBEsol": -0.39}, {"member": "TiN(001) with 5.2 more O per nm², 2.2 Å from the electrode's outer plane at interface 1, where Al175 had five O and one N", "HSE06": -0.21, "LAK": -0.19, "r²SCAN": -0.19, "PBEsol": -0.16}, {"member": "TiN(001), 3.0 Å from the electrode's outer plane at interface 1, where Al134 had four O", "note": "In r²SCAN the bonding also changed over 5 Å from the defect (O234–Al289, O149–Al197 and O188–Al244), which is particular to this model, and the bands' shifts include that dipole. Atoms there moved by up to 0.8 Å, so in another cell the energy could differ by half an eV or more. The barrier's shift is this form's, and not the defect's in general. In r²SCAN another form, in which no atom has left its site, is 0.04 eV higher, and at this cell's density shifts it by −0.50 eV instead of +1.08. In r²SCAN this glass's bands lie about 0.6 eV lower in its middle than near its faces, which a charged defect feels, and which the given edges average out. ", "HSE06": 1.28, "LAK": 1.27, "r²SCAN": 1.26, "PBEsol": 1.18}, {"member": "W(110) with 6.2 more O per nm², 3.1 Å from the electrode's outer plane at interface 1, in the amorphous Al₂O₃, where Al201 had four O", "HSE06": -0.24, "LAK": -0.23, "r²SCAN": -0.23, "PBEsol": -0.2}]}]}